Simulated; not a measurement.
{"formula": "MnPt4Al3", "space_group": "R-3m", "property": "Bader charges", "method": {"name": "r²SCAN, with Bader's analysis of the density", "program": "our DFT code", "known_error": "In our tests on over 100 crystals, our DFT code's and VASP's mean charges of an element differed by 0.01 e in the median, and by about 0.3 e at most, in perchlorates, where our DFT code's match a calculation with all the electrons."}, "notes": ["Sites are numbered by element in the order of the structure's list, and are given only where an element's atoms differ by 0.05 e or more.", "A Bader charge is not an oxidation state: in a salt it's usually smaller, and in an alloy it also counts how the atoms share the space.", "Our own script averages the atoms' charges, and gives any maximum of the density on a bond between two like atoms of a non-metal or metalloid to those atoms.", "Electrons between the atoms, as in an electride, count as an atom's unless the density has a maximum there.", "The values leave out spin–orbit coupling.", "The remaining notes are on the crystal's structure and ground state.", "r²SCAN can give a metal moments that are too large, or that the real one lacks, and can choose the wrong order."], "caution": "The crystal's structure or ground state is in some doubt; see the notes after the results.", "structure": {"cell": {"a": 4.327, "c": 21.642}, "sites": [["Mn", "3a", 0, 0, 0], ["Pt", "6c", 0, 0, 0.1292], ["Pt", "6c", 0, 0, 0.3849], ["Al", "3b", 0, 0, 0.5], ["Al", "6c", 0, 0, 0.2548]], "relaxed_in": "r²SCAN", "starting_structure": "a calculated one from the Alexandria database"}, "values": {"mean_charges_e": {"Mn": 1.0, "Pt": -1.86, "Al": 2.15}, "charges_of_unlike_sites_e": {"Pt1": -1.7, "Pt2": -2.03, "Al1": 2.24, "Al2": 2.1}, "mean_basin_volumes_Å3": {"Mn": 10.4, "Pt": 22.9, "Al": 5.1}}, "ground_state": {"method": "r²SCAN", "program": "our DFT code", "energy_above_hull_meV_per_atom": 81, "magnetic_order": "ferromagnetic", "kind_of_order_is_decided_in_this_method": false}, "notes_on_the_results": {"notes": ["The remaining notes are on the crystal's structure and ground state.", "The magnetic order is undecided, since the lowest states are too close to rank with confidence.", "A non-collinear magnetic order, of which none was calculated, is likely to be lower."]}, "run_times": {"this_property": ["Our DFT code, r²SCAN single point with Bader charges (8 atoms, 864 k-points, spin-polarised): 16 s on 16 vCPUs (AMD EPYC)."]}}